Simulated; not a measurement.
{"formula": "V6CrSi", "space_group": "Amm2", "property": "electric field gradients and quadrupole couplings", "method": {"name": "r²SCAN", "program": "dft", "known_error": "In our tests on 74 crystals, 83 quadrupole couplings of various elements lay typically 10% from the measured ones, and within 25% four times in five, though small ones can be far off."}, "notes": ["The gradients are for atoms at rest. Vzz is the tensor's principal value of largest size. A coupling is the size of eQVzz/h, for the isotope's tabulated quadrupole moment Q (Stone, IAEA, INDC(NDS)-0833, 2021). A site's number counts its element's sites in the structure's order.", "The remaining notes are on the crystal's structure and ground state.", "r²SCAN puts the magnetic metals Cr, Fe and Co too low in energy beside many of their compounds, so one that has been made can seem unstable, most of all where that element is among its competing phases."], "caution": "Some of these results are doubtful; see the notes after them.", "structure": {"cell": {"a": 4.16, "b": 5.871, "c": 8.35}, "sites": [["V", "2a", 0, 0, 0], ["V", "2b", 0.5, 0, 0.2591], ["V", "4d", 0, 0.2389, 0.2589], ["V", "4e", 0.5, 0.2445, 0.5095], ["Cr", "2a", 0, 0, 0.5193], ["Si", "2b", 0.5, 0, 0.7632]], "relaxed_in": "r²SCAN", "starting_structure": "a calculated one from the Alexandria database"}, "values": {"sites": {"V1": {"Vzz_1e21_V_per_m2": -1.51, "asymmetry": 0.07, "Vzz_axis": "along b", "isotope": "51V", "quadrupole_coupling_size_MHz": 1.89, "highest_NQR_line_MHz": 0.405}, "V2": {"Vzz_1e21_V_per_m2": 4.97, "asymmetry": 0.18, "Vzz_axis": "along b", "isotope": "51V", "quadrupole_coupling_size_MHz": 6.25, "highest_NQR_line_MHz": 1.34}, "V3": {"Vzz_1e21_V_per_m2": -1.57, "asymmetry": 0.84, "Vzz_axis": "at 85° to its shortest bond (to V)", "isotope": "51V", "quadrupole_coupling_size_MHz": 1.97, "highest_NQR_line_MHz": 0.391}, "V4": {"Vzz_1e21_V_per_m2": 2.55, "asymmetry": 0.33, "Vzz_axis": "towards a neighbouring Si", "isotope": "51V", "quadrupole_coupling_size_MHz": 3.21, "highest_NQR_line_MHz": 0.681}, "Cr": {"Vzz_1e21_V_per_m2": -2.82, "asymmetry": 0.13, "isotope": "53Cr", "quadrupole_coupling_size_MHz": 10.2, "highest_NQR_line_MHz": 5.13}, "Si": {"Vzz_1e21_V_per_m2": -0.71, "asymmetry": 0.48}}}, "ground_state": {"method": "r²SCAN", "program": "dft", "energy_above_hull_meV_per_atom": 63, "magnetic_order": "none"}, "notes_on_the_results": {"notes": ["By Löwdin's projections, V2's d orbitals hold 4.09 electrons, and dxy + dx²−y² − (dxz + dyz)/2 − dz² is +0.17, with z along the axis of Vzz; V3's d orbitals hold 4.01 electrons, and dxy + dx²−y² − (dxz + dyz)/2 − dz² is −0.05, with z along the axis of Vzz; V4's d orbitals hold 4.03 electrons, and dxy + dx²−y² − (dxz + dyz)/2 − dz² is +0.14, with z along the axis of Vzz. These counts move charge from anions to cations, so they compare only between sites with like neighbours, and to about 0.03 electron. A positive imbalance makes Vzz more positive, but uneven p orbitals, which aren't counted, often outweigh it.", "At Cr and Si, a coarser mesh of k-points may change the gradient by up to a quarter, or by 0.04 × 10²¹ V/m² where it is small.", "Where the asymmetry is near 1, Vzz's sign and axis say little.", "The remaining notes are on the crystal's structure and ground state.", "Another structure of this formula, one from Alexandria in space group Pm-3, lies 39 meV per atom below the crystal."]}, "run_times": {"this_property": ["r²SCAN single point with electric field gradients, 2 runs (8 atoms): 23 s (1,936 k-points) and 37 s (3,920 k-points) on 16 vCPUs (AMD EPYC).", "r²SCAN single point (8 atoms, 864 k-points): 46 s on 4 vCPUs (AMD EPYC).", "Together these used 19 vCPU-minutes."]}}